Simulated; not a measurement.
{"formula": "BaIn2(P2O7)2", "space_group": "C2/c", "property": "electronic permittivity and Born charges", "method": {"name": "HSE06 perturbation theory, with the ions held, on the structure from r²SCAN", "program": "dft", "known_error": "In our tests of HSE06 on 19 crystals without moments, the electronic permittivity was typically 2% from the measured one, and at worst 35% too low."}, "notes": ["The indices and the reflectance, at normal incidence, hold well below the gap and above the vibrations, and the polarisability is by Clausius and Mossotti's relation. A single permittivity is a mean over directions, and the single index and the reflectance follow from the mean electronic permittivity. The principal indices are listed lowest first, and the birefringence is their spread.", "Tensors have x along a and y in the plane of a and b, and a Born tensor is that of the atom at its site's listed position, with a row for each direction of the field. An element's sites are numbered in the structure's order.", "The structure's stability wasn't tested in HSE06.", "The remaining notes are on the crystal's structure and ground state.", "The gap in r²SCAN is typically 20 to 30% too narrow, by our tests."], "structure": {"cell": {"a": 10.946, "b": 10.685, "c": 9.914, "beta": 103.54}, "sites": [["Ba", "4c", 0.25, 0.25, 0], ["In", "4a", 0, 0, 0], ["In", "4e", 0, 0.4462, 0.25], ["P", "8f", 0.0559, 0.309, 0.5605], ["P", "8f", 0.2245, 0.0449, 0.3002], ["O", "8f", 0.0158, 0.1785, 0.5941], ["O", "8f", 0.0373, 0.402, 0.9017], ["O", "8f", 0.0683, 0.3198, 0.4129], ["O", "8f", 0.1347, 0.0863, 0.1666], ["O", "8f", 0.1637, 0.0143, 0.418], ["O", "8f", 0.187, 0.4386, 0.2143], ["O", "8f", 0.1905, 0.3301, 0.6639]], "relaxed_in": "r²SCAN", "starting_structure": "a calculated one from the Materials Project"}, "values": {"electronic_permittivity": 2.69, "refractive_index": 1.64, "principal_refractive_indices": [1.632, 1.634, 1.655], "birefringence": 0.023, "reflectance_below_the_gap": 0.059, "electronic_polarisability_Å3_per_formula_unit": 24.3, "electronic_permittivity_tensor": [[2.74, 0, 0], [0, 2.66, 0], [0, 0, 2.67]], "born_charges_e": [{"site": "Ba", "mean": 2.7, "tensor": [[2.85, -0.17, 0.16], [-0.09, 2.81, -0.09], [0.02, -0.07, 2.43]]}, {"site": "In1", "mean": 3.69, "tensor": [[3.91, 0.21, 0.17], [0.07, 3.75, -0.33], [-0.1, 0.29, 3.41]]}, {"site": "In2", "mean": 3.44, "tensor": [[3.33, 0, -0.45], [0, 3.17, 0], [-0.15, 0, 3.8]]}, {"site": "P1", "mean": 3.49, "tensor": [[3.38, 0.06, 0.24], [0.59, 3.58, -0.21], [-0.1, 0.46, 3.51]]}, {"site": "P2", "mean": 3.58, "tensor": [[3.9, 0.09, -0.12], [0.19, 3.1, -0.21], [0.33, -0.05, 3.73]]}, {"site": "O1", "mean": -1.75, "tensor": [[-1.38, -0.29, -0.04], [-0.42, -2.72, 0.05], [-0.01, -0.13, -1.15]]}, {"site": "O2", "mean": -1.68, "tensor": [[-1.75, -0.3, 0.12], [-0.24, -1.83, 0.41], [0.19, 0.57, -1.46]]}, {"site": "O3", "mean": -1.61, "tensor": [[-1.08, 0.01, 0.17], [-0.07, -1.33, 0.58], [0.3, 0.34, -2.42]]}, {"site": "O4", "mean": -1.77, "tensor": [[-1.59, -0.04, -0.67], [-0.12, -1.24, 0.22], [-0.65, 0.29, -2.47]]}, {"site": "O5", "mean": -1.75, "tensor": [[-2.22, -0.18, 0.93], [-0.19, -1.25, 0.33], [0.72, 0.3, -1.79]]}, {"site": "O6", "mean": -1.64, "tensor": [[-2.2, -0.47, 0.21], [-0.34, -1.54, -0.06], [0.15, -0.01, -1.19]]}, {"site": "O7", "mean": -1.78, "tensor": [[-2.11, -0.78, -0.79], [-0.8, -1.63, -0.37], [-0.81, -0.49, -1.59]]}]}, "ground_state": {"method": "r²SCAN", "program": "dft", "energy_above_hull_meV_per_atom": 0, "magnetic_order": "none"}, "run_times": {"this_property": ["HSE06 single point (42 atoms, 9 k-points): 33 s on 16 vCPUs (AMD EPYC).", "HSE06 DFPT permittivity and Born charges with their ground state (42 atoms, 9 k-points, further k-points of its own for the field's response): 1.8 min on 32 vCPUs (AMD EPYC).", "Together these used 66 vCPU-minutes."]}}